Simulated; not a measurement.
{"formula": "LaPtSbO6", "space_group": "P312", "property": "large polarons", "method": {"name": "r²SCAN, by Fröhlich's model and Feynman's solution of it, from the band masses, the Born charges and the vibrations at Γ", "program": "dft", "known_error": "In our tests on six simple semiconductors and halides, the electrons' coupling lay within 20% of the value that follows from measurements in five (listed by Devreese, arXiv:cond-mat/0004497) and was half of it in CuCl (whose measured phonon we took from memory), and holes, edges of d or f bands and compounds of Pb, Bi or Po weren't tested."}, "notes": ["Spin–orbit coupling is left out. Where an edge is made of the levels of Pt or Sb, other than s levels, it can change that carrier's mass severalfold, and the other values change with the mass.", "Masses are in electron masses, at the polar phonons' energy from each band edge, and α is the Fröhlich coupling. The model leaves out short-range forces, which can trap a carrier whatever its α.", "Here k is in the reciprocal vectors of the cell that is given.", "The remaining notes are on the crystal's structure and ground state.", "In our tests on compounds of Rh, Ir, Pd, Pt or Au with oxygen or a halogen, the gap in r²SCAN was typically 30 to 50% narrower than HSE06's, which may itself be too wide."], "structure": {"cell": {"a": 5.274, "c": 5.214}, "sites": [["La", "1a", 0, 0, 0], ["Pt", "1d", "1/3", "2/3", 0.5], ["Sb", "1f", "2/3", "1/3", 0.5], ["O", "6l", 0.3657, 0.0026, 0.2899]], "relaxed_in": "r²SCAN", "starting_structure": "a calculated one, made by putting other elements into a structure from the Materials Project or the Crystallography Open Database and relaxing it with the learned potential PET-OMat"}, "values": {"electron_frohlich_coupling": 4.78, "electron_polaron_binding_meV": 246, "electron_polaron_mass_m_e": 13, "hole_frohlich_coupling": null, "hole_polaron_binding_meV": null, "hole_polaron_mass_m_e": null, "mean_longitudinal_polar_phonon_meV": 48}, "ground_state": {"method": "r²SCAN", "program": "dft", "energy_above_hull_meV_per_atom": 0, "magnetic_order": "none"}, "notes_on_the_results": {"notes": ["ε∞ is 4.53 and ε₀ is 13.2, and 1/ε∞ − 1/ε₀, as a mean over directions, is 0.146. The longitudinal polar modes that screen most lie between 19 and 84 meV. One mean stands for them only roughly.", "Electrons, at a point near k = (0.34, 0.31, 0.27): the conductivity mass is 3.3, and α uses ⟨√m⟩² = 3.3. Summed over the polar modes, α is 4.78, and with a mean phonon of 48 meV the length √(ħ/2mω) is 4.9 Å. The polaron is bound by 246 meV, and its mass is 13. By direction and band, the masses run from about 2.3 to 9.7 or more, so one mass stands for them only roughly. So heavy a carrier, with so short a length, may really be a small polaron, which this model doesn't describe. The band is no ellipsoid, and by a rough estimate its warping could change the polaron's mass by a tenth to a fifth.", "Holes, at M: the conductivity mass is 2.6, and α uses ⟨√m⟩² = 2.4. Summed over the polar modes, α is 4.00, and with a mean phonon of 48 meV the length √(ħ/2mω) is 5.8 Å. The polaron is bound by 204 meV, and its mass is 6.8. So heavy a carrier, with so short a length, may really be a small polaron, which this model doesn't describe. None of these numbers for the holes counts as a value, since in r²SCAN another valley at L, or a flat stretch of the band, lies within 0.05 eV of their edge, and the model leaves that out.", "Each band within 0.12 eV of an edge is calculated out to 0.4 Å⁻¹ from it, and interpolated smoothly between the calculated directions. The conductivity mass is from the carriers' mean squared speed in those bands, by Boltzmann's weights. Their kT is set to two fifths of the phonons' energy, so that a parabolic band's current would be carried at that energy.", "For the coupling and the range of masses, a band is taken as a parabola in each direction, which understates α and the polaron's mass where it flattens further out. Where it doesn't reach the phonons' energy, the parabola is fitted where it comes nearest to that, and is rough. In the coupling, a split-off band counts by its Boltzmann factor at 300 K, or is left out if it's over 0.04 eV away and flat in some direction. A polaron's mass is the conductivity mass times the factor that Feynman's whole solution gives for the ellipsoid that best fits its band."]}, "run_times": {"this_property": ["r²SCAN DFPT Γ-point phonons, permittivity and Born charges with their ground state (9 atoms, 5×5×5 k-mesh, further k-points of its own for the field's response): 17 s on 16 vCPUs (AMD EPYC).", "r²SCAN single point with band energies, 5 runs (9 atoms, 81 k-points): from 6 s (bands at 1 k-point) to 26 s (bands at 197 k-points) on 4 vCPUs (AMD EPYC), summing to 62 s.", "Together these used 8.7 vCPU-minutes."]}}